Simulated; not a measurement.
{"formula": "Cs3Nd2ScTe6", "space_group": "C2/m", "property": "effective masses", "method": {"name": "r²SCAN+rVV10 without spin–orbit coupling or phonons, as the bare bands' conductivity masses, averaged over each edge's carriers at 300 K", "program": "Our DFT code and BoltzTraP2 26.3.1", "known_error": "We have no test with 4f electrons in the core, and in our tests against HSE06 with spin–orbit coupling, r²SCAN's mean masses were 8% off for the electrons of 12 semiconductors and 13% off for the holes of nine, which were mostly too light."}, "notes": ["A carrier's mass is the harmonic mean over directions.", "The distance to the next band is the least at one k-point, among the states within 0.1 eV of the edge.", "Spin–orbit coupling on its heavy atoms can change the masses markedly.", "Real 4f levels, which are left out, can lie within the gap, and then take the place of a band edge.", "Coordinates of k are in the reciprocal axes of the conventional cell.", "The remaining notes are on the crystal's structure and ground state.", "Nd is calculated as trivalent, with its 4f electrons held in the core, so their moment and levels are left out. Its PAW file is pslibrary's, regenerated with an added f projector that was set by agreement with VASP.", "The gap in r²SCAN+rVV10 is typically 20 to 30% too narrow, by our tests.", "With spin–orbit coupling a gap in r²SCAN+rVV10 is usually too narrow, so it needn't be nearer the real one than the gap without.", "The ground state's values with spin–orbit coupling are our DFT code's without it, plus the changes that VASP finds in r²SCAN, since our DFT code can't add it with our PAW files that hold 4f electrons in the core."], "caution": "Some of these results are doubtful; see the notes after them.", "structure": {"cell": {"a": 7.84, "b": 13.577, "c": 9.228, "beta": 106.48}, "sites": [["Cs", "2a", 0, 0, 0], ["Cs", "4g", 0, 0.3262, 0], ["Nd", "4h", 0, 0.1659, 0.5], ["Sc", "2d", 0, 0.5, 0.5], ["Te", "4i", 0.2498, 0, 0.6942], ["Te", "8j", 0.2209, 0.3424, 0.6906]], "relaxed_in": "r²SCAN+rVV10", "starting_structure": "a calculated one from the Alexandria database"}, "values": {"electron_mass_mₑ": 0.54, "electron_masses_by_direction_mₑ": {"at 2° from a": 0.47, "along b": 0.48, "at 2° from the normal to the ab plane": 0.74}, "electron_density_of_states_mass_mₑ": 1.4, "effective_density_of_conduction_states_at_300_K_per_cm3": 4.1e+19, "conduction_bottom_at": "zone-boundary point k = (0.5, 0.5, −0.5)", "distance_to_the_next_conduction_band_eV": 0.17, "hole_mass_mₑ": 0.54, "hole_masses_by_direction_mₑ": {"along a": 0.37, "along b": 0.4, "normal to the ab plane": 2.8}, "hole_density_of_states_mass_mₑ": 0.97, "effective_density_of_valence_states_at_300_K_per_cm3": 2.4e+19, "valence_top_at": "Γ", "distance_to_the_next_valence_band_eV": 0.0}, "ground_state": {"method": "r²SCAN+rVV10", "program": "our DFT code", "energy_above_hull_meV_per_atom": 13, "magnetic_order_without_4f_moments": "none"}, "notes_on_the_results": {"notes": ["HSE06 puts the conduction bottom at zone-boundary point k = (0, 1, 0), so the electrons' masses may differ from these.", "The remaining notes are on the crystal's structure and ground state.", "The ground state's band edges weren't searched for again with spin–orbit coupling, so its gap with that may be too wide."]}, "run_times": {"this_property": ["Our DFT code, r²SCAN+rVV10 single point with band energies, 6 runs (12 atoms, 3×3×3 k-mesh): from 11 s (bands at 38 k-points) to 2.7 min (bands at 320 k-points) on 16 vCPUs (Intel Xeon), summing to 5.2 min.", "BoltzTraP2, band interpolation and Boltzmann transport (12 atoms, 6 bands, 780 irreducible k-points): 15 s on 4 vCPUs (AMD EPYC).", "Together these used 84 vCPU-minutes."]}}